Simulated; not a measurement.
{"formula": "ZrFe2", "space_group": "Fd-3m", "property": "surface energy and work function", "of": {"face": "(1 1 1)", "terminations": ["half a plane of Zr, with Fe at 0.51 Å beneath it as cut", "half a plane of Zr, with 3 Fe at 1.54 Å beneath it as cut"]}, "method": {"name": "r²SCAN on a slab", "program": "dft", "known_error": "In our r²SCAN tests on four faces of Fe and Ni, work functions were 0.25 to 1.0 eV too low, and Fe's mean surface energy matched measurement; other magnets' are untested."}, "notes": ["The slab was started in the crystal's magnetic order, and no other was tried at the face.", "The surface stress is rough: in our test on one face of a metal, it went from 0.8 to 1.9 N/m with the mesh and the thickness.", "The moments are sizes, for each element's outermost atoms, however deep those lie. Each is within a sphere whose radius is about 0.4 of its atom's shortest bond, so a change in that bond at the face changes the value by that alone.", "The cut leaves half of one plane on each side, and a face that ends in a whole plane can have very different values.", "The cut breaks 41.2 Zr–Fe (2.94 Å), 13.7 Fe–Fe (2.51 Å) and 9.2 Zr–Zr (3.07 Å) bonds per nm², for the two new faces together.", "The slab's two sides differ, so its energy and stress are their means, and any pair of numbers is in the order of the terminations.", "The slab is bare and stoichiometric. A learned potential (PET-OMat) chose its cut and starting positions, from which r²SCAN relaxed it, with its middle held. A reconstruction may have been missed, and no other thickness was tried.", "The remaining notes are on the crystal's structure and ground state.", "r²SCAN can give a metal moments that are too large, or that the real one lacks, and can choose the wrong order."], "values": {"mean_surface_energy_J_per_m2": 2.52, "work_function_eV": [3.68, 3.19], "mean_tensile_surface_stress_averaged_over_directions_N_per_m": 2.1, "outer_atoms_move_out_from_slab_middle_A": [{"Zr": -0.14}, {"Zr": -0.15}], "moment_within_spheres_of_topmost_atoms_μB": [{"Zr": 0.48, "Fe": 2.73}, {"Zr": 0.96, "Fe": 2.73}], "their_moment_within_spheres_in_the_crystal_μB": [{"Zr": 0.72, "Fe": 2.51}, {"Zr": 0.72, "Fe": 2.51}]}, "structure": {"origin_choice": 2, "cell": {"a": 7.101}, "sites": [["Zr", "8a", 0.125, 0.125, 0.125], ["Fe", "16d", 0.5, 0.5, 0.5]], "relaxed_in": "r²SCAN", "starting_structure": "a measured one from the Crystallography Open Database", "slab": {"atoms": 36, "thickness_A": 12.3, "surface_cell": {"a": 5.02, "b": 8.7, "gamma": 90.0}}}, "ground_state": {"method": "r²SCAN", "program": "dft", "energy_above_hull_meV_per_atom": 0, "magnetic_order": "ferrimagnetic"}, "notes_on_the_results": {"notes": ["Another cut of this face gives 2.42 J/m², as the mean of its two sides."]}, "run_times": {"this_property": ["The learned potential PET-OMat, first guess at the structure, which DFT may not use (6 atoms): 13 s on 4 vCPUs (AMD EPYC).", "The learned potential PET-OMat, screening and relaxations of candidate slabs, 4 runs (at most 96 atoms): from 27 s (1 face) to 89 s (7 faces) on 16 vCPUs, summing to 3.1 min.", "r²SCAN relaxation in a fixed cell, 7 runs (spin-polarised, cell with vacuum): from 29 s (18 atoms, 64 k-points, 4 steps) to 7.2 min (60 atoms, 24 k-points, 5 steps) on 16 vCPUs (AMD EPYC), summing to 19 min.", "r²SCAN single point, 7 runs (spin-polarised): from 42 s (18 atoms, 121 k-points, cell with vacuum) to 6.4 min (60 atoms, 44 k-points, cell with vacuum) on 16 vCPUs, summing to 20 min.", "r²SCAN single point, 5 runs (spin-polarised): from 63 s (6 atoms, 1,936 k-points) to 4.3 min (12 atoms, 1,216 k-points) on 4 vCPUs, summing to 13 min.", "r²SCAN single point (36 atoms, 64 k-points, spin-polarised, cell with vacuum): 8 s on one H100 GPU.", "Together these used 12 vCPU-hours and 8 s of an H100.", "These runs were for 7 cuts of its faces together."]}}